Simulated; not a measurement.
{"formula": "HfPd12In3", "space_group": "P4/mmm", "property": "electric field gradients and quadrupole couplings", "method": {"name": "r²SCAN", "program": "our DFT code", "known_error": "In our tests on 74 crystals, 83 quadrupole couplings of various elements lay typically 10% from the measured ones, and within 25% four times in five, though small ones can be far off."}, "notes": ["The gradients are for atoms at rest. Vzz is the tensor's principal value of largest size. A coupling is the size of eQVzz/h, for the isotope's tabulated quadrupole moment Q (Stone, IAEA, INDC(NDS)-0833, 2021). A site's number counts its element's sites in the structure's order.", "Spin–orbit coupling is left out, which can move the gradients at and beside Hf and In. In our tests it moved some heavy elements' by next to nothing, and Bi's in Bi₂Se₃ by over half."], "caution": "Some of these results are doubtful; see the notes after them.", "values": {"sites": {"Hf": {"Vzz_1e21_V_per_m2": -0.59, "asymmetry": 0.0, "isotope": "177Hf", "quadrupole_coupling_size_MHz": 48.4, "highest_NQR_line_MHz": 10.4}, "Pd1": {"Vzz_1e21_V_per_m2": -10.5, "asymmetry": 0.0, "isotope": "105Pd", "quadrupole_coupling_size_MHz": 168, "highest_NQR_line_MHz": 50.5}, "Pd2": {"Vzz_1e21_V_per_m2": -5.11, "asymmetry": 0.0, "isotope": "105Pd", "quadrupole_coupling_size_MHz": 81.5, "highest_NQR_line_MHz": 24.5}, "Pd3": {"Vzz_1e21_V_per_m2": -5.03, "asymmetry": 0.0, "isotope": "105Pd", "quadrupole_coupling_size_MHz": 80.3, "highest_NQR_line_MHz": 24.1}, "Pd4": {"Vzz_1e21_V_per_m2": -7.83, "asymmetry": 0.01, "isotope": "105Pd", "quadrupole_coupling_size_MHz": 125, "highest_NQR_line_MHz": 37.5}, "Pd5": {"Vzz_1e21_V_per_m2": -4.22, "asymmetry": 0.32, "isotope": "105Pd", "quadrupole_coupling_size_MHz": 67.4, "highest_NQR_line_MHz": 19.8}, "In1": {"Vzz_1e21_V_per_m2": -0.08, "asymmetry": 0.0, "Vzz_axis": "along c", "isotope": "115In", "quadrupole_coupling_size_MHz": 1.51, "highest_NQR_line_MHz": 0.252}, "In2": {"Vzz_1e21_V_per_m2": 0.87, "asymmetry": 0.0, "Vzz_axis": "along c", "isotope": "115In", "quadrupole_coupling_size_MHz": 16.2, "highest_NQR_line_MHz": 2.71}}}, "structure": {"cell": {"a": 3.989, "c": 16.036}, "sites": [["Hf", "1a", 0, 0, 0], ["Pd", "1c", 0.5, 0.5, 0], ["Pd", "1d", 0.5, 0.5, 0.5], ["Pd", "2h", 0.5, 0.5, 0.2474], ["Pd", "4i", 0, 0.5, 0.1219], ["Pd", "4i", 0, 0.5, 0.3745], ["In", "1b", 0, 0, 0.5], ["In", "2g", 0, 0, 0.2511]], "relaxed_in": "r²SCAN", "starting_structure": "a calculated one from the Alexandria database"}, "ground_state": {"method": "r²SCAN", "program": "our DFT code", "energy_above_hull_meV_per_atom": 17, "magnetic_order": "none"}, "notes_on_the_results": {"notes": ["At In1, a coarser mesh of k-points changes the gradient by 9%.", "By Löwdin's projections, In1's p orbital along the axis of Vzz holds 0.67 electrons, and the two across it 0.67 each on average; In2's p orbital along the axis of Vzz holds 0.67 electrons, and the two across it 0.67 each on average. These counts move charge from anions to cations, so they compare only between sites with like neighbours, and to about 0.03 electron. In our tests an imbalance of under 0.2 electron followed the gradient poorly.", "The gradient at Pd1, Pd2, Pd3, Pd4 and Pd5 is what is left of large parts that cancel. In our repeats of gradients over 0.3 × 10²¹ V/m² that passed our other checks, our DFT code's and VASP's sizes differed by over a quarter at 3 of 36 sites of Pd and 12 of 55 of Pt.", "At Hf, Pd1, Pd2, Pd3, Pd4 and Pd5, a coarser mesh of k-points may change the gradient by up to a quarter, or by 0.04 × 10²¹ V/m² where it is small."]}, "run_times": {"this_property": ["Our DFT code, r²SCAN single point with electric field gradients (16 atoms, 726 k-points): 19 s on 16 vCPUs (AMD EPYC).", "Our DFT code, r²SCAN single point with electric field gradients (16 atoms, 324 k-points): 48 s on 4 vCPUs (AMD EPYC).", "Our DFT code, r²SCAN single point (16 atoms, 864 k-points): 36 s on 16 vCPUs (AMD EPYC).", "Together these used 18 vCPU-minutes."]}}